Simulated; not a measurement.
{"formula": "Ca2TiO4", "space_group": "Pnma", "property": "point defect", "of": {"defect": "interstitial Ca"}, "method": {"name": "r²SCAN supercell at one k-point, searched from several starting structures in PBEsol, relaxed in VASP, given its energies by single points in our DFT code, corrected for its size, and set against HSE06's band edges", "program": "VASP 6.6.1 for the supercells' structures, with our DFT code for their energies, our DFT code for the band edges and the permittivity, and pydefect 0.10.1 for the correction", "known_error": "This sort of defect wasn't checked systematically, but donors' levels deeper than 0.1 eV were 0.4 eV from measured ones on average, and anion vacancies' 0.6 eV; formation energies were 0.5 eV off for Schottky and Frenkel pairs, nearly all in halides, and a like calculation of neutral oxygen vacancies was 0.8 eV off. All those tests but the oxygen vacancies' had VASP's energies for the supercells, and not our DFT code's. The cells weren't relaxed again in our DFT code, which would usually change the energies only slightly. A capture's relaxation and emission peak are more sensitive to that."}, "notes": ["Charges from +2 to 0 were calculated, in a supercell of 112 atoms whose images lie 12.7 Å apart. There, at one mean-value k-point, away from Γ, VASP relaxed eight defect structures with PBEsol, and then, with r²SCAN, the best at each charge that the defect held. A relaxation stops, often at its first step in the second functional, once it is predicted to gain under 4 meV more in the first or 8 meV in the second, and that gain is counted. One that runs out of steps may have up to 50 meV left. The size correction (after Kumagai and Oba) uses a static permittivity of 8.2 to 8.6 by axis.", "Each charge's spin was chosen at a k-point that splits degenerate levels, and in PBEsol unless another came close there, so a higher one may be the true one. Only its likeliest places were calculated, so a lower one may have been missed. Only the nearest neighbours are listed, so longer bonds may be left out. In such a compound of Ti, HSE06's gap may be too wide as well as too narrow, and the levels' depths err with it. The edges' error also passes into the formation energies of charged states, and of those with a shallow or localised carrier.", "The remaining notes are on the crystal's structure and ground state.", "In a wide-gap oxide of Ti, V, Nb, Ta, Mo or W, the gap in r²SCAN is typically 0 to 15% below the measured edge of absorption, by our tests."], "caution": "Some of these results are doubtful; see the notes after them.", "structure": {"cell": {"a": 11.356, "b": 6.754, "c": 5.39}, "sites": [["Ca", "4a", 0, 0, 0], ["Ca", "4c", 0.2223, 0.25, 0.4929], ["Ti", "4c", 0.4038, 0.25, 0.9351], ["O", "4c", 0.0479, 0.25, 0.7152], ["O", "4c", 0.4071, 0.25, 0.2755], ["O", "8d", 0.1633, 0.5397, 0.2802]], "relaxed_in": "r²SCAN", "starting_structure": "a guess, made by putting other elements into another crystal's structure, and relaxing or resizing it with learned potentials"}, "values": {"host_band_gap_eV": 5.83, "stable_charges": [2, 1, 0], "further_charges_may_be_stable": true, "transition_levels": [{"charges": "+2/+1", "above_valence_band_eV": 4.58, "below_conduction_band_eV": 1.26}, {"charges": "+1/0", "above_valence_band_eV": 5.3, "below_conduction_band_eV": 0.53}], "formation_energy_with_fermi_level_at_valence_band_top_eV": {"+2": -6.22, "+1": -1.64, "0": 3.66}, "formation_energy_with_fermi_level_in_mid_gap_eV": -0.38, "growth_for_these_energies": {"favours_the_defect": "most", "chemical_potentials_from_elements_at_0_K_eV": {"Ca": -1.22}, "in_equilibrium_with": ["solid CaO from the Materials Project", "solid TiO from the Materials Project"]}, "opposite_growth": {"chemical_potentials_from_elements_at_0_K_eV": {"Ca": -5.37}, "in_equilibrium_with": ["O₂ gas at 1000 K and 1 bar", "solid CaTiO₃ from the Materials Project"], "adds_to_formation_energy_eV": 4.15}, "unpaired_electrons": {"+2": 0, "+1": 1, "0": 2}, "capture_of_a_carrier": {"charge_before": 1, "captures": "hole", "zero_phonon_line_eV": 4.58, "relaxation_energy_eV": 1.12, "mean_phonon_energy_meV": 68, "huang_rhys_factor": 16.4, "classical_barrier_to_nonradiative_capture_eV": 2.65, "emission_peak_if_radiative_eV": 3.45, "emission_width_at_300_K_eV": 0.7}}, "ground_state": {"method": "r²SCAN", "program": "our DFT code", "energy_above_hull_meV_per_atom": 0, "magnetic_order": "none"}, "notes_on_the_results": {"notes": ["Aligned by the mean electrostatic potential, HSE06's valence-band top lies 0.69 eV below r²SCAN's, and its conduction-band bottom 0.40 eV above r²SCAN's, whose gap is 4.74 eV with the supercell's settings. Unless it is said below, a deep level stays put while those edges move, so its depth changes by that edge's shift.", "The formation energies and levels are from single points in our DFT code with r²SCAN, at the same k-point, on the structures that VASP relaxed: the perfect cell's and the defect's at charges of +2, +1 and 0. The elements' energies are our DFT code's too, as the chemical potentials are. The structures, the spins, the orbitals that decide which states count and the relaxation that follows a capture are VASP's. So are r²SCAN's own gap and band edges above, and the energy by which the perfect crystal traps a carrier, which therefore compares only roughly with the energies here.", "At a charge of +2, it has 6 O at 2.24 to 2.68 Å and 1 Ti at 2.71 Å. At a charge of +1, with one unpaired electron and 84% of the atoms' spin on one Ti, it has 6 O at 2.29 to 2.60 Å and 1 Ti at 2.66 Å. At a charge of 0, with two unpaired electrons and 48% of the atoms' spin on one Ti, it has 6 O at 2.28 to 2.55 Å and 1 Ti at 2.68 Å.", "From its element at 0 K, whatever else that would form, it costs 1.22 eV less.", "At a charge of +1 the defect can capture a hole from the valence-band top, which frees 4.58 eV. The atoms then move, by 2.3 amu^½ Å in mass-weighted distance, and give 1.12 eV to phonons, so the emission peaks at 3.45 eV. Of that relaxation, 0.26 eV is the correction for the cell's size, mostly for the ions' polarisation beyond it. The motion and its forces are only those within the cell. By the forces that set off that motion, the phonons' mean energy is 68 meV, and so the Huang–Rhys factor is 16. That makes the band 0.65 eV wide at half its height in the cold, and 0.70 eV at 300 K. The two states' parabolas cross 2.7 eV up, which is the classical barrier to capture without light. Any error in HSE06's gap passes into these energies. Stiff modes rule the phonons' mean energy, so the Huang–Rhys factor is a lower bound. The hole is taken from its band's edge, though by this method it first traps itself in this crystal, by 0.49 eV, which would lower the zero-phonon line by as much. In our tests in GaN, this method's emission peaks were 0.15 to 0.9 eV too low.", "No run was made at a negative charge, since the search stops where PBEsol shows no level of the defect's own for more electrons, so such a state isn't ruled out.", "O₂ is taken as no richer than at 1000 K and 1 bar, and all else is at 0 K. With the Fermi level less than 3.11 eV above the valence-band top its energy is below zero, so it would form until it had pushed the Fermi level back."]}, "run_times": {"this_property": ["Our DFT code, r²SCAN single point (28 atoms, 24 k-points): 15 s on 4 vCPUs (AMD EPYC).", "Our DFT code, HSE06 single point (28 atoms, 18 k-points): 84 s on 16 vCPUs (AMD EPYC).", "Our DFT code, r²SCAN single point with band energies (28 atoms, 64 k-points, bands at 4 k-points): 12 s on 16 vCPUs (AMD EPYC).", "Our DFT code, r²SCAN DFPT Γ-point phonons, permittivity and Born charges with their ground state (28 atoms, 24 k-points, further k-points of its own for the field's response): 58 s on 16 vCPUs (AMD EPYC).", "pydefect, finite-size charge corrections, 9 runs: 2 to 3 s each on 4 vCPUs (AMD EPYC), summing to 22 s.", "Our DFT code, r²SCAN single point, 4 runs (1 k-point): from 1.7 min (113 atoms, charged cell) to 4.5 min (113 atoms, spin-polarised, charged cell) on 4 vCPUs (Intel Xeon), summing to 13 min.", "Its runs, timed or not, include those on the perfect crystal, and any on an element, but not those behind its hull of competing phases."]}}